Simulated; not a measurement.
{"formula": "BaCu4SbP2", "space_group": "P4/mmm", "property": "orbital make-up of the electronic states", "method": {"name": "r²SCAN, with Löwdin's projections of the states", "program": "our DFT code", "known_error": "In our tests on 61 crystals, our DFT code and VASP agreed within 0.05 eV on a centre and 1 point on a share nine times in ten, but another choice of orbitals often changes a share by 10 to 60% of itself, and typically moves a centre by 0.1 eV, or by 0.3 for an early metal's d and 0.7 for a metal's p."}, "notes": ["Our DFT code projects the states on free atoms' orbitals, made orthogonal by Löwdin's method, and our own script averages over energy, so counts and shares are approximate.", "A shell's centre is the mean energy of the middle 80% of its filled states, over all its element's atoms, and its marks are the means around their 10% and 90% points. Its count includes its share of the bonds, so a formally empty shell has one too.", "Energies are from the Fermi level, and states are counted down to −12 eV, or −17 for Ba 5p, Sb 5s, Sb 5p and P 3p. A shell may have gaps between its marks, so its centre is a mean and needn't be a level. Weight in a distant band can pull a mark far out, and the centre too.", "Densities of states are of both spins, and are converged to about 5%, except beside narrow peaks and in dips. Those at the Fermi level are averaged over about 0.1 eV, so beside a steep edge they take in its tail.", "The rest of the states lies in shells that aren't named, such as most elements' outer s, or in no orbital, as between the atoms. Most metals' empty p shells aren't projected on, so their neighbours' counts and shares take in part of that weight.", "The empty d shell of Ba is projected on for the shares, and not for the counts.", "The d shell of Ba is wide enough to take in part of the neighbours' states, so its weight at the Fermi level can be too high.", "These states are calculated without spin–orbit coupling, which would split Ba 5p and Sb 5p."], "structure": {"cell": {"a": 4.017, "c": 9.4}, "sites": [["Ba", "1a", 0, 0, 0], ["Cu", "4i", 0, 0.5, 0.3131], ["Sb", "1b", 0, 0, 0.5], ["P", "2h", 0.5, 0.5, 0.1977]], "relaxed_in": "r²SCAN", "starting_structure": "a calculated one from the Alexandria database"}, "values": {"filled_shells": {"Ba 5p": {"electrons_per_atom": 6.0, "centre_eV": -13.56, "lower_mark_eV": -14.0, "upper_mark_eV": -12.5}, "Cu 3d": {"electrons_per_atom": 9.7, "centre_eV": -3.24, "lower_mark_eV": -4.5, "upper_mark_eV": -2.0}, "Sb 5s": {"electrons_per_atom": 1.7, "centre_eV": -9.73, "lower_mark_eV": -11.2, "upper_mark_eV": -3.1}, "Sb 5p": {"electrons_per_atom": 3.9, "centre_eV": -3.59, "lower_mark_eV": -5.8, "upper_mark_eV": -0.5}, "P 3p": {"electrons_per_atom": 4.4, "centre_eV": -3.17, "lower_mark_eV": -5.5, "upper_mark_eV": -0.6}}, "states_at_the_fermi_level_per_eV_per_atom": 0.36, "mean_states_per_eV_per_atom_in_ranges_from_the_fermi_level": {"−1.5 to 0 eV": 0.52, "−0.3 to 0 eV": 0.41, "0 to 0.3 eV": 0.35, "0 to 1.5 eV": 0.25}, "shares_at_the_fermi_level_percent": {"P 3p": 33, "Sb 5p": 27, "Cu 3d": 25, "Ba 5d": 6, "Sb 5s": 1, "the rest": 9}, "states_at_the_fermi_level_per_eV_per_atom_of_its_element": {"Ba 5d": 0.18, "Cu 3d": 0.18, "Sb 5s": 0.015, "Sb 5p": 0.76, "P 3p": 0.47}}, "ground_state": {"method": "r²SCAN", "program": "our DFT code", "energy_above_hull_meV_per_atom": 54, "magnetic_order": "none"}, "notes_on_the_results": {"notes": ["Within 1.5 eV of the Fermi level the density of states, per eV and atom and averaged over about 0.1 eV, is highest (0.80) at the lower end of that range. Within 1.5 eV of the Fermi level it is lowest (0.15) at the upper end of that range."]}, "run_times": {"this_property": ["Our DFT code, r²SCAN single point with density of states, 2 runs (8 atoms, 324 k-points, 1,792-point k-mesh for the density of states): 44 to 45 s each on 4 vCPUs (Intel Xeon).", "Of these, the runs added for the analysis of the shells (methods run: r²SCAN) used 3.0 vCPU-minutes.", "Of these, the runs added for the analysis of the Fermi level (methods run: r²SCAN) used 2.9 vCPU-minutes.", "A calculation may also rest on runs that weren't added for it."]}}